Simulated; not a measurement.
{"material": "amorphous SiO₂/largely crystalline HfO₂ with an oxide layer of 75% Ga and 25% Ba", "family": "dipole layers between amorphous silica and largely crystalline hafnia", "design": {"dopant": "Ga", "codopant": "Ba", "share": 25}, "added_cations_1e14_per_cm2": {"Ba": 1.81, "Ga": 5.44}, "method": "Learned potentials made this structure. NEP89 quenched the two films, and PET-MAD relaxed them, and then, with every mass set to 25 u, melted the middle of the stack at 5000 K, held it at 3200 K for 4.5 ps, cooled it to 1400 K in 9 ps and then to 100 K, and relaxed it. r²SCAN at 500 eV (PAW, Γ point, dipole correction) then relaxed it for up to 12 steps, towards 0.12 eV/Å. Atoms tagged 0 stayed where the potentials put them, and those tagged 2 moved as one body. The undoped stacks' and crystalline oxides' values were calculated beforehand in the DFT code, with the same PAW files. A threshold shift is the vacuum step of a blank, which is the same stack with a layer of HfO₂, less this stack's.", "check_against_measurements": "This method missed its check: for six elements, differences between mean shifts were 0.32 V off, where 0.25 was allowed and predicting no change gives 0.44. That supports a large change's direction, and not its size. The other quantities are unchecked. No measured shift was compared for Ba. No measured shift was compared for Ga.", "limits": "There is no silicon channel, gate metal or fixed charge, and the layer was put at the interface by hand. The potentials have no explicit long-range electrostatics. PET-MAD's energies favour large dipoles more than r²SCAN's do, so it probably exaggerates differences between layers. The slab's free faces can set its gap. The melt's height is fixed by an assumed volume for each oxide, which the added thickness mostly repeats.", "note": "This is one small glass. Its step scatters from glass to glass by 0.6 to 1.2 V, depending on the layer, so only the mean of many is a prediction. A state's shares are as the DFT code divides it among the atoms, and another division would give other shares.", "zero_of_the_shifts": "The blank only adds HfO₂ to HfO₂, which should shift nothing, yet its vacuum step lies 0.26 ± 0.05 V from that of the stack with no layer, for an unknown cause. So the zero of these shifts is unsure by about that much, and those from the blank were mostly more negative than the measured ones.", "threshold_shift_of_all_cells_V": {"mean": -0.39, "standard_error": 0.079, "cells": 128, "mean_from_the_stack_with_no_layer": -0.126}, "r2SCAN": {"vacuum_step_hafnia_less_silica_eV": -1.294, "slab_gap_eV": 3.854, "highest_filled_state_shares": {"O": 0.96, "Si": 0.0, "Hf": 0.04, "Ga": 0.0, "Ba": 0.0}, "lowest_empty_state_shares": {"O": 0.55, "Si": 0.07, "Hf": 0.05, "Ga": 0.31, "Ba": 0.02}, "threshold_shift_V": -0.167, "largest_force_left_eV_per_angstrom": 0.08, "dopants": {"Ba": {"effective_coordination_number": 6.4, "oxygen_bond_angstrom": 2.737, "share_of_its_oxygens_on_Si": 0.62, "share_of_its_oxygens_on_Hf": 0.46}, "Ga": {"effective_coordination_number": 3.99, "oxygen_bond_angstrom": 1.875, "share_of_its_oxygens_on_Si": 0.58, "share_of_its_oxygens_on_Hf": 0.37}}, "Si_O_Si_bridges": 40, "oxygens_on_one_Si": 16, "O_O_bonds": 0}, "structure_from_the_learned_potentials": {"cell_angstrom": [10.5, 10.5, 29.0], "elements": "O Si O O O O O O O O O O O Si Si Si O O Si Si O O O O Si Si O Si Si O Si O Si O O O O Si O Si Si O O O Si O O O O O Si O O O O O O O Si O Si O Si O O Si Si Si Si O O O Hf O O Hf Hf O O O O O O O O O O O O Hf O O O Hf O Hf O O O O O O Hf O Hf O O Hf Hf Hf O O Hf O O O Hf Hf O O O O Hf O Hf Hf O Hf O Hf O Hf O O Hf Hf O O O Hf O O O Hf Ga Ga Ga O Ga O O O O Ga Ga Ba O O Ba O O O O", "tags": "0110011100010000110011011111000110010011100000101001011000011110001100111112112222211121222111121121222111221121222211221121212211222112221112121111111111111111111", "positions_angstrom": [[9.02, 7.674, 6.194], [5.671, 9.737, 13.908], [3.139, 7.733, 11.068], [6.569, 7.898, 8.804], [5.704, 0.952, 7.845], [1.639, 9.328, 12.689], [7.619, 6.27, 12.668], [2.632, 1.547, 10.056], [7.184, 9.766, 6.256], [5.627, 4.313, 5.628], [6.888, 3.154, 7.512], [1.969, 1.42, 12.688], [9.786, 10.264, 6.153], [10.114, 6.482, 6.532], [3.222, 9.884, 6.474], [6.782, 3.162, 5.884], [9.856, 7.771, 12.98], [3.266, 4.755, 14.869], [4.653, 4.762, 6.893], [9.652, 3.538, 6.168], [5.798, 6.127, 10.618], [0.563, 7.47, 10.594], [3.261, 10.345, 8.026], [5.755, 2.708, 9.885], [6.236, 5.681, 12.139], [1.991, 7.888, 9.897], [1.811, 9.504, 9.848], [9.856, 8.231, 11.341], [9.175, 4.836, 8.79], [6.327, 1.685, 5.394], [5.993, 0.391, 6.322], [7.079, 10.109, 10.12], [3.093, 8.458, 12.552], [0.166, 2.249, 6.027], [3.303, 5.57, 6.469], [10.032, 4.532, 12.833], [5.41, 5.811, 7.859], [2.508, 6.942, 6.886], [2.758, 7.424, 13.777], [5.72, 2.698, 11.482], [7.716, 8.81, 9.452], [2.224, 7.022, 8.478], [3.272, 8.268, 6.393], [9.987, 6.098, 8.124], [8.67, 9.215, 6.684], [1.891, 0.118, 5.852], [8.494, 7.876, 10.559], [4.352, 3.371, 7.73], [6.755, 1.603, 12.064], [10.084, 5.055, 5.722], [0.534, 0.724, 6.556], [9.791, 4.331, 10.197], [1.067, 7.062, 6.174], [4.455, 9.308, 12.867], [6.339, 4.038, 12.14], [8.748, 9.251, 8.306], [8.274, 3.358, 5.312], [9.363, 3.619, 7.751], [5.638, 2.512, 8.318], [4.132, 2.622, 11.93], [5.588, 7.768, 16.434], [5.088, 6.004, 13.276], [10.426, 3.651, 11.535], [4.597, 10.316, 5.754], [0.81, 0.624, 8.185], [6.348, 6.304, 9.059], [2.569, 2.329, 11.489], [4.747, 5.419, 14.759], [2.168, 0.381, 9.075], [7.698, 5.417, 9.054], [5.781, 4.304, 18.151], [1.582, 3.607, 11.33], [10.12, 7.989, 16.715], [9.019, 7.757, 18.383], [7.314, 8.826, 20.11], [1.996, 0.76, 23.255], [1.859, 4.85, 19.489], [8.907, 4.955, 18.32], [3.745, 7.158, 23.687], [3.745, 9.965, 23.628], [7.244, 9.967, 23.635], [7.247, 1.909, 23.686], [3.746, 4.716, 23.633], [6.766, 6.755, 16.82], [9.932, 9.878, 17.461], [3.436, 3.394, 19.824], [8.986, 4.762, 21.679], [0.596, 6.381, 19.786], [8.995, 7.484, 21.871], [8.995, 0.762, 23.257], [5.494, 10.01, 21.674], [5.582, 0.711, 14.466], [7.819, 2.786, 17.314], [5.572, 9.606, 19.438], [0.215, 8.902, 20.071], [1.996, 6.01, 23.26], [4.394, 6.65, 15.932], [6.99, 6.211, 19.895], [8.985, 10.011, 21.673], [1.781, 1.679, 16.945], [7.244, 4.718, 23.641], [5.495, 4.762, 21.678], [5.497, 0.761, 23.259], [7.255, 3.024, 20.005], [5.266, 5.373, 19.694], [3.442, 6.211, 19.454], [3.746, 1.906, 23.685], [0.247, 3.347, 22.159], [9.05, 2.966, 19.1], [3.047, 1.647, 18.602], [1.993, 4.758, 21.677], [1.879, 4.698, 17.482], [3.748, 8.596, 22.156], [1.997, 2.232, 21.868], [5.496, 7.483, 21.874], [1.993, 10.007, 21.672], [2.273, 6.04, 16.168], [8.983, 6.355, 19.751], [0.244, 9.966, 23.625], [0.247, 7.158, 23.685], [2.242, 10.134, 18.485], [1.656, 7.537, 17.506], [0.246, 8.595, 22.155], [4.715, 0.93, 19.485], [7.246, 3.352, 22.162], [8.99, 9.861, 19.337], [7.247, 7.16, 23.688], [3.747, 3.347, 22.159], [3.829, 8.7, 20.093], [6.138, 2.15, 18.41], [0.248, 1.907, 23.684], [8.994, 6.012, 23.262], [5.498, 2.234, 21.873], [8.71, 8.081, 15.372], [7.379, 4.888, 16.794], [5.497, 6.011, 23.263], [8.996, 2.235, 21.871], [0.245, 4.716, 23.63], [4.446, 2.074, 17.299], [2.009, 8.206, 19.383], [7.095, 0.358, 18.598], [1.996, 7.481, 21.87], [9.715, 1.179, 19.273], [7.245, 8.601, 22.159], [9.069, 5.832, 13.686], [1.098, 0.018, 17.018], [8.75, 9.196, 14.019], [7.169, 9.556, 13.083], [1.088, 8.146, 14.113], [0.946, 9.299, 15.565], [9.555, 0.328, 13.898], [9.907, 2.109, 11.785], [5.816, 8.624, 15.082], [0.322, 0.573, 12.53], [7.797, 0.168, 11.633], [7.92, 2.49, 14.282], [5.169, 8.655, 17.69], [5.899, 4.428, 15.306], [3.468, 2.109, 14.922], [8.61, 4.968, 15.233], [0.301, 3.562, 19.977], [9.683, 9.897, 11.45], [0.575, 6.64, 15.25]]}, "structure_after_r2SCAN": {"cell_angstrom": [10.5, 10.5, 29.0], "elements": "O Si O O O O O O O O O O O Si Si Si O O Si Si O O O O Si Si O Si Si O Si O Si O O O O Si O Si Si O O O Si O O O O O Si O O O O O O O Si O Si O Si O O Si Si Si Si O O O Hf O O Hf Hf O O O O O O O O O O O O Hf O O O Hf O Hf O O O O O O Hf O Hf O O Hf Hf Hf O O Hf O O O Hf Hf O O O O Hf O Hf Hf O Hf O Hf O Hf O O Hf Hf O O O Hf O O O Hf Ga Ga Ga O Ga O O O O Ga Ga Ba O O Ba O O O O", "tags": "0110011100010000110011011111000110010011100000101001011000011110001100111112112222211121222111121121222111221121222211221121212211222112221112121111111111111111111", "positions_angstrom": [[9.02, 7.674, 6.194], [5.605, 9.594, 13.857], [3.098, 7.625, 11.043], [6.569, 7.898, 8.804], [5.704, 0.952, 7.845], [1.647, 9.274, 12.628], [7.587, 6.201, 12.718], [2.594, 1.608, 9.996], [7.184, 9.766, 6.256], [5.627, 4.313, 5.628], [6.888, 3.154, 7.512], [1.863, 1.363, 12.573], [9.786, 10.264, 6.153], [10.114, 6.482, 6.532], [3.222, 9.884, 6.474], [6.782, 3.162, 5.884], [9.835, 7.889, 12.814], [3.106, 4.552, 14.633], [4.653, 4.762, 6.893], [9.652, 3.538, 6.168], [5.804, 6.114, 10.609], [0.512, 7.517, 10.47], [3.261, 10.345, 8.026], [5.715, 2.688, 9.883], [6.231, 5.63, 12.12], [1.987, 7.886, 9.874], [1.873, 9.511, 9.87], [9.843, 8.321, 11.211], [9.175, 4.836, 8.79], [6.327, 1.685, 5.394], [5.993, 0.391, 6.322], [7.029, 10.15, 10.071], [3.04, 8.359, 12.516], [0.166, 2.249, 6.027], [3.303, 5.57, 6.469], [10.008, 4.644, 12.853], [5.41, 5.811, 7.859], [2.508, 6.942, 6.886], [2.652, 7.304, 13.72], [5.649, 2.667, 11.476], [7.681, 8.845, 9.433], [2.224, 7.022, 8.478], [3.272, 8.268, 6.393], [9.987, 6.098, 8.124], [8.67, 9.215, 6.684], [1.891, 0.118, 5.852], [8.436, 7.923, 10.551], [4.352, 3.371, 7.73], [6.608, 1.522, 12.079], [10.084, 5.055, 5.722], [0.534, 0.724, 6.556], [9.769, 4.343, 10.204], [1.067, 7.062, 6.174], [4.397, 9.205, 12.814], [6.324, 3.988, 12.099], [8.748, 9.251, 8.306], [8.274, 3.358, 5.312], [9.363, 3.619, 7.751], [5.638, 2.512, 8.318], [4.056, 2.612, 11.921], [5.365, 7.546, 16.276], [5.001, 5.907, 13.184], [10.368, 3.726, 11.588], [4.597, 10.316, 5.754], [0.81, 0.624, 8.185], [6.348, 6.304, 9.059], [2.494, 2.344, 11.445], [4.585, 5.229, 14.597], [2.168, 0.381, 9.075], [7.698, 5.417, 9.054], [5.481, 4.035, 17.979], [1.523, 3.632, 11.357], [9.899, 7.726, 16.514], [8.748, 7.486, 18.13], [7.031, 8.533, 19.871], [1.704, 0.491, 23.017], [1.562, 4.588, 19.227], [8.64, 4.676, 18.212], [3.453, 6.89, 23.449], [3.453, 9.697, 23.39], [6.952, 9.699, 23.397], [6.954, 1.64, 23.448], [3.453, 4.448, 23.395], [6.534, 6.546, 16.711], [9.588, 9.617, 17.192], [3.144, 3.147, 19.602], [8.693, 4.494, 21.441], [0.31, 6.111, 19.547], [8.702, 7.216, 21.634], [8.702, 0.494, 23.02], [5.202, 9.742, 21.436], [5.521, 0.54, 14.488], [7.548, 2.532, 17.146], [5.283, 9.355, 19.237], [-0.094, 8.613, 19.83], [1.703, 5.742, 23.022], [4.19, 6.429, 15.774], [6.688, 5.944, 19.654], [8.692, 9.743, 21.436], [1.487, 1.458, 16.754], [6.951, 4.45, 23.403], [5.202, 4.494, 21.44], [5.204, 0.492, 23.021], [6.956, 2.718, 19.796], [4.95, 5.132, 19.482], [3.125, 5.98, 19.212], [3.453, 1.638, 23.447], [-0.046, 3.078, 21.922], [8.77, 2.682, 18.926], [2.747, 1.394, 18.402], [1.701, 4.49, 21.439], [1.609, 4.484, 17.207], [3.455, 8.328, 21.919], [1.704, 1.963, 21.63], [5.203, 7.215, 21.636], [1.7, 9.738, 21.434], [2.043, 5.808, 15.888], [8.694, 6.146, 19.56], [-0.049, 9.698, 23.387], [-0.046, 6.89, 23.447], [1.916, 9.867, 18.265], [1.37, 7.274, 17.257], [-0.046, 8.327, 21.918], [4.415, 0.67, 19.269], [6.953, 3.083, 21.924], [8.688, 9.589, 19.093], [6.955, 6.892, 23.45], [3.454, 3.079, 21.921], [3.542, 8.443, 19.865], [5.859, 1.88, 18.202], [-0.045, 1.639, 23.446], [8.702, 5.744, 23.025], [5.206, 1.966, 21.636], [8.561, 7.66, 15.04], [7.124, 4.674, 16.713], [5.204, 5.743, 23.025], [8.703, 1.967, 21.633], [-0.048, 4.448, 23.393], [4.146, 1.855, 17.125], [1.731, 7.935, 19.154], [6.808, 0.082, 18.384], [1.703, 7.212, 21.632], [9.453, 0.892, 19.013], [6.953, 8.332, 21.922], [8.999, 5.827, 13.861], [0.764, -0.186, 16.831], [8.659, 9.028, 13.894], [7.073, 9.441, 12.999], [0.961, 8.034, 13.913], [0.636, 9.092, 15.381], [9.376, 0.214, 13.751], [9.802, 2.204, 11.874], [5.717, 8.414, 14.966], [0.183, 0.61, 12.44], [7.704, 0.14, 11.625], [7.855, 2.375, 14.261], [4.852, 8.435, 17.491], [5.711, 4.221, 15.164], [3.339, 1.898, 14.758], [8.466, 4.762, 15.272], [0.05, 3.272, 19.746], [9.675, 9.987, 11.258], [0.345, 6.418, 14.955]]}, "run_times": ["melt and quench of 2 cells with the learned potential PET-MAD, 64 runs (163 atoms): 2,168 to 7,586 s each on 4 vCPUs (AMD EPYC, Intel Xeon).", "r²SCAN relaxation, 128 runs (163 atoms): 116 to 710 s each on 16 vCPUs (AMD EPYC, Intel Xeon).", "HSE06 single point, 4 runs (163 atoms): 454 to 679 s each on 16 vCPUs (AMD EPYC)."]}